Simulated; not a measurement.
{"formula": "Cu2InGaSe4", "space_group": "I-42m", "property": "surface energy and band edges", "of": {"face": "(1 0 3)", "terminations": ["Cu, with Se at 0.35 Å beneath it as cut", "Se, with Ga at 0.53 Å beneath it as cut"]}, "method": {"name": "r²SCAN on a slab", "program": "dft"}, "notes": ["The cut breaks 6.8 Cu–Se (2.41 Å), 1.7 Ga–Se (2.44 Å) and 1.7 In–Se (2.62 Å) bonds per nm², for the two new faces together.", "The slab's two sides differ, so its energy and stress are their means, and any pair of numbers is in the order of the terminations.", "The slab is bare and stoichiometric. A learned potential (PET-OMat) chose its cut.", "The remaining notes are on the crystal's structure and ground state.", "r²SCAN puts Cu's and Ag's filled d levels too high, so such a compound's gap is typically 0.6 to 1.1 eV too narrow, and can close."], "caution": "Some of these results are doubtful; see the notes after them.", "structure": {"cell": {"a": 5.708, "c": 11.356}, "sites": [["Cu", "4d", 0, 0.5, 0.25], ["In", "2a", 0, 0, 0], ["Ga", "2b", 0, 0, 0.5], ["Se", "8i", 0.2359, 0.2359, 0.3658]], "relaxed_in": "r²SCAN", "starting_structure": "a calculated one from the Alexandria database", "slab": {"atoms": 48, "thickness_A": 18.9, "surface_cell": {"a": 5.71, "b": 10.66, "gamma": 105.5}}}, "values": {"mean_surface_energy_J_per_m2": null, "ionisation_energy_eV": null, "electron_affinity_eV": null}, "ground_state": {"method": "r²SCAN", "program": "dft", "energy_above_hull_meV_per_atom": 5, "magnetic_order": "none"}, "notes_on_the_results": {"notes": ["As cut, the slab seems to have an electric field inside, from a polar cut or from charge that passes between its sides, and it wasn't relaxed. Another termination of this face needn't have one. Such a field tilts a slab's levels, and makes its energy depend on its thickness. So its figures are unreliable, and none is given as a value."], "on_the_method": {"known_error": "None applies, since it gives no value."}}, "run_times": {"this_property": ["The learned potential PET-OMat, first guess at the structure, which DFT may not use (8 atoms): 7 s on 4 vCPUs (Intel Xeon).", "The learned potential PET-OMat, screening and relaxations of candidate slabs, 3 runs (at most 128 atoms): from 61 s (1 face) to 4.8 min (13 faces) on 16 vCPUs, summing to 7.6 min.", "r²SCAN relaxation in a fixed cell, 6 runs (cell with vacuum): from 16 s (32 atoms, 16 k-points, 2 steps) to 3.7 min (64 atoms, 6 k-points, 7 steps) on 16 vCPUs, summing to 8.9 min.", "r²SCAN single point, 7 runs: from 16 s (24 atoms, 9 k-points, cell with vacuum) to 7.7 min (8 atoms, 1,260 k-points) on 4 vCPUs, summing to 12 min.", "r²SCAN single point, 10 runs: from 12 s (16 atoms, 99 k-points) to 2.8 min (96 atoms, 9 k-points, cell with vacuum) on 16 vCPUs, summing to 12 min.", "r²SCAN single point with band energies, 3 runs (cell with vacuum): from 34 s (32 atoms, 25 k-points, bands at 28 k-points) to 4.3 min (96 atoms, 9 k-points, bands at 14 k-points) on 16 vCPUs (AMD EPYC), summing to 7.9 min.", "r²SCAN single point with band energies, 2 runs (8 atoms, bands at 1 k-point): 12 s (5×5×5 k-mesh) and 20 s (75 k-points) on 4 vCPUs (Intel Xeon).", "HSE06 single point with band energies (8 atoms, 75 k-points, bands at 1 k-point): 17 s on 16 vCPUs (AMD EPYC).", "HSE06 single point (8 atoms, 75 k-points): 31 s on 16 vCPUs (AMD EPYC).", "HSE06 single point with band energies (8 atoms, 75 k-points, bands at 3 k-points): 27 s on 16 vCPUs (AMD EPYC).", "HSE06 single point, 3 runs (cell with vacuum): from 79 s (24 atoms, 9 k-points) to 3.6 min (64 atoms, 4 k-points) on 16 vCPUs, summing to 6.6 min.", "Together these used 13 vCPU-hours.", "These runs were for 4 cuts of its faces together."]}}